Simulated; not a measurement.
{"formula": "La3ZnO", "space_group": "Imma", "property": "shifts of the vibrations at Γ with pressure", "method": {"name": "harmonic modes at Γ, from force constants by displacements in r²SCAN+rVV10, in cells with 2% less and more volume, with the shape and atoms relaxed", "program": "The DFT code, with our own scripts for the modes and their slopes", "known_error": "In our only test on a metal, Sb, the slope was nearly twice the measured one, while in 14 insulators without moments, half of 62 measured slopes, all under 10 cm⁻¹ per GPa, were met within 0.4."}, "notes": ["A Grüneisen parameter is −d ln ν/d ln V, and a slope is that times the frequency over the bulk modulus, both at zero pressure and 0 K.", "Under 50 cm⁻¹ neither a Grüneisen parameter nor a slope counts as a value, since a small error in the forces can change them much.", "In our tests, two codes' Grüneisen parameters differed by up to 0.15 for lines above 170 cm⁻¹, and mostly by up to 0.4 for those from 90 to 150, and none under 90 was compared. For a line near 90 cm⁻¹ that pressure softens fast, they were −5.9 and −4.4.", "In our tests on 20 non-magnetic metals in r²SCAN, 1.5 times the k-points along each axis changed the highest line's Grüneisen parameter by 3% or less in 18, and by 10 and 14% in the other two.", "The k-points can move a metal's low modes far: in our tests a denser mesh raised one by half in one metal, and made a large imaginary one real in another."], "caution": "Some of these results are doubtful; see the notes after them.", "values": {"highest_mode_slope_cm-1_per_GPa": 10.2, "highest_mode_gruneisen_parameter": 2.01, "least_gruneisen_parameter_of_modes_from_50_cm-1": -0.4, "modes": [{"frequency_cm-1": 21, "symmetry": "B2g", "allowed_in": "Raman", "gruneisen_parameter": null, "slope_cm-1_per_GPa": null, "kinetic_energy_and_motion": "La 94%"}, {"frequency_cm-1": 30, "symmetry": "B1g", "allowed_in": "Raman", "gruneisen_parameter": null, "slope_cm-1_per_GPa": null, "kinetic_energy_and_motion": "La 100%"}, {"frequency_cm-1": 45, "symmetry": "Ag", "allowed_in": "Raman", "gruneisen_parameter": null, "slope_cm-1_per_GPa": null, "kinetic_energy_and_motion": "La 98%"}, {"frequency_cm-1": 66, "symmetry": "B3u", "allowed_in": "infrared", "gruneisen_parameter": 0.7, "slope_cm-1_per_GPa": 0.6, "kinetic_energy_and_motion": "La 73%, Zn 27%"}, {"frequency_cm-1": 75, "symmetry": "Au", "allowed_in": "neither Raman nor infrared", "gruneisen_parameter": -0.4, "slope_cm-1_per_GPa": -0.5, "kinetic_energy_and_motion": "La 99%"}, {"frequency_cm-1": 77, "symmetry": "B1u", "allowed_in": "infrared", "gruneisen_parameter": 0.0, "slope_cm-1_per_GPa": 0.0, "kinetic_energy_and_motion": "La 95%"}, {"frequency_cm-1": 87, "symmetry": "B3g", "allowed_in": "Raman", "gruneisen_parameter": 0.5, "slope_cm-1_per_GPa": 0.7, "kinetic_energy_and_motion": "Zn 80%, La 20%"}, {"frequency_cm-1": 88, "symmetry": "B2g", "allowed_in": "Raman", "gruneisen_parameter": 1.0, "slope_cm-1_per_GPa": 1.3, "kinetic_energy_and_motion": "Zn 90%"}, {"frequency_cm-1": 93, "symmetry": "B3u", "allowed_in": "infrared", "gruneisen_parameter": 1.3, "slope_cm-1_per_GPa": 1.8, "kinetic_energy_and_motion": "Zn 60%, La 40%"}, {"frequency_cm-1": 99, "symmetry": "Ag", "allowed_in": "Raman", "gruneisen_parameter": 0.3, "slope_cm-1_per_GPa": 0.4, "kinetic_energy_and_motion": "Zn 58%, La 42%"}, {"frequency_cm-1": 99, "symmetry": "B2u", "allowed_in": "infrared", "gruneisen_parameter": 1.3, "slope_cm-1_per_GPa": 1.8, "kinetic_energy_and_motion": "Zn 82%, La 17%"}, {"frequency_cm-1": 102, "symmetry": "B3g", "allowed_in": "Raman", "gruneisen_parameter": 2.5, "slope_cm-1_per_GPa": 3.8, "kinetic_energy_and_motion": "La 99%"}, {"frequency_cm-1": 105, "symmetry": "B1g", "allowed_in": "Raman", "gruneisen_parameter": 2.4, "slope_cm-1_per_GPa": 3.7, "kinetic_energy_and_motion": "La 100%"}, {"frequency_cm-1": 118, "symmetry": "B1u", "allowed_in": "infrared", "gruneisen_parameter": 0.9, "slope_cm-1_per_GPa": 1.6, "kinetic_energy_and_motion": "Zn 63%, La 35%"}, {"frequency_cm-1": 119, "symmetry": "B2g", "allowed_in": "Raman", "gruneisen_parameter": 1.1, "slope_cm-1_per_GPa": 2.0, "kinetic_energy_and_motion": "La 96%"}, {"frequency_cm-1": 121, "symmetry": "B3g", "allowed_in": "Raman", "gruneisen_parameter": 1.2, "slope_cm-1_per_GPa": 2.2, "kinetic_energy_and_motion": "La 81%, Zn 19%"}, {"frequency_cm-1": 131, "symmetry": "B3u", "allowed_in": "infrared", "gruneisen_parameter": 0.3, "slope_cm-1_per_GPa": 0.6, "kinetic_energy_and_motion": "La 97%"}, {"frequency_cm-1": 133, "symmetry": "B2u", "allowed_in": "infrared", "gruneisen_parameter": 0.6, "slope_cm-1_per_GPa": 1.1, "kinetic_energy_and_motion": "La 93%"}, {"frequency_cm-1": 144, "symmetry": "Ag", "allowed_in": "Raman", "gruneisen_parameter": 1.4, "slope_cm-1_per_GPa": 3.0, "kinetic_energy_and_motion": "La 60%, Zn 40%"}, {"frequency_cm-1": 144, "symmetry": "B1u", "allowed_in": "infrared", "gruneisen_parameter": 1.1, "slope_cm-1_per_GPa": 2.4, "kinetic_energy_and_motion": "La 79%, Zn 20%"}, {"frequency_cm-1": 175, "symmetry": "B3g", "allowed_in": "Raman", "gruneisen_parameter": 1.45, "slope_cm-1_per_GPa": 3.7, "kinetic_energy_and_motion": "La 100%"}, {"frequency_cm-1": 303, "symmetry": "B1u", "allowed_in": "infrared", "gruneisen_parameter": 2.59, "slope_cm-1_per_GPa": 11.6, "kinetic_energy_and_motion": "O 98%; stretches La–O"}, {"frequency_cm-1": 309, "symmetry": "B2u", "allowed_in": "infrared", "gruneisen_parameter": 2.43, "slope_cm-1_per_GPa": 11.0, "kinetic_energy_and_motion": "O 95%; stretches La–O"}, {"frequency_cm-1": 334, "symmetry": "Au", "allowed_in": "neither Raman nor infrared", "gruneisen_parameter": 2.2, "slope_cm-1_per_GPa": 10.8, "kinetic_energy_and_motion": "O 99%; stretches La–O"}, {"frequency_cm-1": 342, "symmetry": "B2u", "allowed_in": "infrared", "gruneisen_parameter": 2.06, "slope_cm-1_per_GPa": 10.4, "kinetic_energy_and_motion": "O 98%; stretches La–O"}, {"frequency_cm-1": 343, "symmetry": "B3u", "allowed_in": "infrared", "gruneisen_parameter": 2.01, "slope_cm-1_per_GPa": 10.2, "kinetic_energy_and_motion": "O 93%; stretches La–O"}, {"frequency_cm-1": 345, "symmetry": "B1u", "allowed_in": "infrared", "gruneisen_parameter": 2.01, "slope_cm-1_per_GPa": 10.2, "kinetic_energy_and_motion": "O 95%; stretches La–O"}], "bulk_modulus_GPa": 68, "percent_change_of_axes_for_1_percent_of_volume": {"a": 0.34, "b": 0.39, "c": 0.27}}, "structure": {"cell": {"a": 7.172, "b": 9.995, "c": 6.932}, "sites": [["La", "4e", 0, 0.25, 0.072], ["La", "8g", 0.25, 0.5342, 0.25], ["Zn", "4e", 0, 0.25, 0.513], ["O", "4a", 0, 0, 0]], "relaxed_in": "r²SCAN+rVV10", "starting_structure": "a calculated one from the Alexandria database"}, "ground_state": {"method": "r²SCAN+rVV10", "program": "dft", "energy_above_hull_meV_per_atom": 14, "magnetic_order": "none"}, "notes_on_the_results": {"notes": ["If it's really a metal, free electrons largely hide the infrared lines.", "A separate calculation of its harmonic spectrum, by frozen waves, found no imaginary mode at its own wavevectors."]}, "run_times": {"this_property": ["r²SCAN+rVV10 relaxation in a fixed cell, 4 runs (10 atoms, 7×7×7 k-mesh): from 47 s (3 steps) to 2.8 min (4 steps) on 4 vCPUs, summing to 6.8 min.", "r²SCAN+rVV10 relaxation in a fixed cell, 2 runs (10 atoms, 7×7×7 k-mesh): 7 s (1 step) and 24 s (2 steps) on 16 vCPUs.", "r²SCAN+rVV10 finite-difference Γ-point phonons with their ground state, 3 runs (10 atoms, 7×7×7 k-mesh): 7.0 to 8.8 min each on 16 vCPUs (AMD EPYC), summing to 24 min.", "Together these used 7.0 vCPU-hours."]}}